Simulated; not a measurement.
{"formula": "Li4SrBr6", "space_group": "Cmcm", "property": "orbital make-up of the electronic states", "method": {"name": "r²SCAN, with Löwdin's projections of the states", "program": "our DFT code", "known_error": "In our tests on 61 crystals, our DFT code and VASP agreed within 0.05 eV on a centre and 1 point on a share nine times in ten, but another choice of orbitals often changes a share by 10 to 60% of itself, and typically moves a centre by 0.1 eV, or by 0.3 for an early metal's d and 0.7 for a metal's p."}, "notes": ["Our DFT code projects the states on free atoms' orbitals, made orthogonal by Löwdin's method, and our own script averages over energy, so counts and shares are approximate.", "A shell's centre is the mean energy of the middle 80% of its filled states, over all its element's atoms, and its marks are the means around their 10% and 90% points. Its count includes its share of the bonds, so a formally empty shell has one too.", "Energies are from the valence-band top, and states are counted down to −17 eV. A shell may have gaps between its marks, so its centre is a mean and needn't be a level. Weight in a distant band can pull a mark far out, and the centre too.", "The shares of the highest filled and the lowest empty state are means over any states that are degenerate with them. Those within 0.3 eV can differ, since a flatter band nearby can outweigh that state.", "The rest of the states lies in shells that aren't named, such as most elements' outer s, or in no orbital, as between the atoms. Most metals' empty p shells aren't projected on, so their neighbours' counts and shares take in part of that weight.", "The empty d shell of Sr is projected on for the shares, and not for the counts.", "The d shell of Sr is wide enough to take in part of the neighbours' states, so its weight in the filled states can be too high.", "These states are calculated without spin–orbit coupling, which would split Br 4p.", "The remaining notes are on the crystal's structure and ground state.", "The gap of a halide in r²SCAN is typically 25 to 35% too narrow, by our tests."], "values": {"filled_shells": {"Br 4p": {"electrons_per_atom": 5.7, "centre_eV": -1.28, "lower_mark_eV": -2.5, "upper_mark_eV": -0.3}}, "shares_within_0.3_eV_of_the_valence_band_top_percent": {"Br 4p": 99, "Sr 4d": 1, "the rest": 1}, "shares_within_0.3_eV_of_the_conduction_band_bottom_percent": {"Sr 4d": 78, "Br 4p": 6, "the rest": 16}, "shares_of_the_highest_filled_state_percent": {"Br 4p": 99, "the rest": 1}, "shares_of_the_lowest_empty_state_percent": {"Sr 4d": 77, "Br 4p": 5, "the rest": 18}}, "structure": {"cell": {"a": 4.057, "b": 12.987, "c": 19.857}, "sites": [["Li", "8f", 0, 0.0962, 0.1206], ["Li", "8f", 0, 0.362, 0.0383], ["Sr", "4c", 0, 0.8381, 0.25], ["Br", "4a", 0, 0, 0], ["Br", "4c", 0, 0.1644, 0.25], ["Br", "8f", 0, 0.2753, 0.584], ["Br", "8f", 0, 0.4499, 0.1571]], "relaxed_in": "r²SCAN", "starting_structure": "a calculated one from the Alexandria database"}, "ground_state": {"method": "r²SCAN", "program": "our DFT code", "energy_above_hull_meV_per_atom": 17, "magnetic_order": "none"}, "run_times": {"this_property": ["Our DFT code, r²SCAN single point with density of states, 2 runs (22 atoms, 147 k-points, 588-point k-mesh for the density of states): 38 to 40 s each on 16 vCPUs (AMD EPYC).", "Of these, the runs added for the analysis of the shells (methods run: r²SCAN) used 11 vCPU-minutes.", "Of these, the runs added for the analysis of the band edges (methods run: r²SCAN) used 10 vCPU-minutes.", "A calculation may also rest on runs that weren't added for it."]}}